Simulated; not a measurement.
{"property": "how strain changes a hop's barrier", "host": "4H-SiC", "formula": "SiC", "defect": "an interstitial Al", "symbol": "Al_i", "method": "Plane-wave PAW DFT, in a supercell of 160 sites with one k-point away from Γ, Gaussian smearing of 0.01 eV and no symmetry, at 0 K and without vibrations, dispersion or spin–orbit coupling. The starts are the lowest form and the highest saddle of the lowest path for long-range travel that a search with elastic bands had found in r²SCAN, without strain and with an older build. r²SCAN relaxed the atoms to 0.005 eV/Å without strain, and to 0.01 at each strain of the series. The saddle, to twice those forces, came from a minimum-mode search that tested its curvature and order once but not its ends, and was mostly followed by relaxations across that mode and our own Newton steps along it. HSE06 and PBEsol each moved the atoms again, without strain. Each method has its own lattice and elastic constants, and its cutoff's middle is 450 eV in r²SCAN, 390 eV in HSE06 and 390 eV in PBEsol. Each relaxed cell was searched for lower electronic states. A strained one starts from the unstrained structure and magnetic order, so another form may come lower under strain. Dipoles come from the stress less the perfect supercell's, averaged over the defect's own symmetry. Charged formation energies have Kumagai and Oba's correction, with r²SCAN's static permittivity and its slope in the strain. Their dipoles take the band edge's own slope, in place of the program's estimated offset. A barrier is a plain difference of energies.", "known_error": "This kind missed its check against measurements. The main methods missed five measured migration volumes, all small, by 93% of their mean size on average. Only one was in a host with a gap, germanium, where r²SCAN has the right sign but over twice the size. No saddle's anisotropy was checked. A migration volume can depend on the supercell's size, mostly in oxides and Ge. In r²SCAN a larger supercell changed 13 of 77 migration volumes by over 10% and 0.5 Å³, with a median of 19% among those. Ten of them were among the 32 in oxides, and two among the five in Ge.", "definitions": "Strain and stress are positive in tension. The conventional cell's a lies along x and its b in the plane of x and y, and tensors are listed as xx, yy, zz, yz, xz and xy. The elastic dipole is minus the formation energy's slope in the strain, with the atoms' chemical potentials fixed. The relaxation volume is that energy's slope in the pressure, where 1 Å³ is 6.24 meV/GPa. It's the crystal's change of volume at a fixed number of sites. An atom's listed neighbours are only its nearest, and may leave out bonds that are over about a tenth longer. A charged defect's values depend on where its electrons go, and have the Fermi level tied to the valence band's top unless they name the conduction band. Where a strain splits either edge, dipoles and slopes take its mean. The barrier is the saddle's energy over the lowest form's, which needn't lie beside it, and leaves out the defect's formation. The migration dipole is the saddle's less the mean over the lowest form's orientations, and a positive migration volume means that pressure raises the barrier. Under biaxial strain the crystal is a film on the named plane with a free face, and under uniaxial stress a bar along the named direction with free sides, both by linear elasticity. Slopes are for the printed orientation under each equivalent plane or direction. The series takes at each sign the one that lowers the energy most, as if the defect could turn, and does so for the form and the saddle separately, so it gives the easiest copy of this hop, which needn't be enough for long-range travel. The barrier's slopes hold only while a strain splits the lowest form's orientations by less than kT.", "notes": ["In its lowest form the added Al has taken a site of Si, and the atom between the sites is the Si that it ousted.", "Another saddle on the path lay within 0.15 eV of this one, and could become the highest under strain.", "This charge needn't be the stable one at a given Fermi level.", "The series changes the barrier by more than the margin at which the search met another form and another path's top. No such rival was strained, so at the larger strains this needn't be the barrier to travel.", "Without strain, one such path runs only within one plane, or any equivalent one, and the search found none as low that spreads further."], "host_crystal": {"space_group": "P6_3mc", "a_b_c_Å": {"r²SCAN": [3.078, 3.078, 10.077], "HSE06": [3.073, 3.073, 10.056], "PBEsol": [3.078, 3.078, 10.075]}, "volume_per_atom_Å3": {"r²SCAN": 10.33, "HSE06": 10.28, "PBEsol": 10.33}, "bulk_modulus_GPa": {"r²SCAN": 227, "HSE06": 233, "PBEsol": 222}, "elastic_constants_in_r²SCAN_GPa": {"C11": 524, "C12": 108, "C13": 51, "C33": 573, "C44": 172, "C66": 208}, "band_gap_eV": {"r²SCAN": 2.61, "HSE06": 3.15, "PBEsol": 2.12}, "gap_under_pressure_meV_per_GPa": {"r²SCAN": 2.2, "HSE06": 2.4, "PBEsol": 1.1}}, "lowest_form": {"charge": 1, "net_spin_μB": 0, "structure_in_r²SCAN": {"point_group_within_0.1_Å": "m", "in_words": "One Al has 2 C at 1.89 Å, 2 C at 2.12 to 2.13 Å and 1 Si at 2.36 Å, and lies 0.28 Å from a site of Si, which in the perfect crystal has 4 neighbours at a mean 1.89 Å. One Si lies between the sites, with 3 C at 1.83 to 1.88 Å, 5 Si at 2.31 to 2.35 Å and 1 Al at 2.36 Å.", "nearest_atoms_Å": ["Si 0.85 -0.49 -0.66", "Al -0.85 0.49 0.66", "C -0.62 -1.46 -0.14", "C 0.96 1.27 -0.14", "C 2.40 -1.39 -0.11", "C -2.32 1.34 -0.19", "C -0.66 0.38 2.54", "Si -0.65 -1.42 -2.15", "Si 0.91 1.27 -2.15", "Si 2.41 -1.39 -2.13", "Si 2.58 0.48 0.61", "Si 0.87 -2.47 0.61"]}, "Bader_charges_and_volumes_in_r²SCAN": "Al +2.39 e and 4.0 Å³; Si +1.73 e and 6.5 Å³; the perfect host's C -2.89 e and 16.4 Å³; the perfect host's Si +2.89 e and 4.2 Å³", "elastic_dipole_eV": {"r²SCAN": [18.3, 17.4, 25.1, -0.2, 0.3, -0.8], "HSE06": [18.4, 17.6, 24.9, -0.2, 0.3, -0.7], "PBEsol": [18.4, 17.6, 23.2, -0.1, 0.2, -0.7]}, "relaxation_volume_Å3": {"r²SCAN": 14.3, "HSE06": 14.0, "PBEsol": 14.3}, "relaxation_volume_with_the_Fermi_level_at_the_conduction_band_Å3": {"r²SCAN": 14.7, "HSE06": 14.4, "PBEsol": 14.5}}, "saddle": {"charge": 1, "net_spin_μB": 0, "structure_in_r²SCAN": {"point_group_within_0.1_Å": "1", "in_words": "One Al lies between the sites, with 2 C at 1.81 to 1.86 Å, 1 C at 2.12 Å and 3 Si at 2.27 to 2.36 Å. One Si lies between the sites, with 3 C at 1.82 to 2.00 Å, 1 Al at 2.27 Å and 2 Si at 2.39 to 2.41 Å. A site of Si, which in the perfect crystal has 4 neighbours at a mean 1.89 Å, is empty, with 3 C at 1.94 to 2.03 Å and 1 C at 2.32 Å from its middle. The host's other largest moves are C by 0.43 Å and Si by 0.34 Å.", "nearest_atoms_Å": ["Si 0.52 -0.64 0.65", "Al -0.32 0.80 -0.89", "C -2.09 0.91 -0.55", "C -0.17 -0.17 2.27", "C -0.18 -2.00 -0.40", "C 1.48 0.76 -0.41", "C -0.23 -0.08 -2.81", "Si -2.02 0.82 -2.43", "Si 1.50 0.75 -2.40", "Si 1.42 -1.08 2.82", "Si 1.40 -2.85 0.27"]}, "Bader_charges_and_volumes_in_r²SCAN": "Al +2.39 e and 3.7 Å³; Si +1.71 e and 7.6 Å³", "elastic_dipole_eV": {"r²SCAN": [32.7, 16.6, 15.3, -5.2, 6.1, -7.9], "HSE06": [32.5, 16.4, 15.5, -5.1, 6.1, -7.8], "PBEsol": [31.2, 16.7, 15.0, -4.5, 5.6, -7.4]}, "relaxation_volume_Å3": {"r²SCAN": 15.2, "HSE06": 14.8, "PBEsol": 15.1}, "relaxation_volume_with_the_Fermi_level_at_the_conduction_band_Å3": {"r²SCAN": 15.6, "HSE06": 15.2, "PBEsol": 15.3}}, "hop": {"largest_moves_between_its_ends": "Al by (0.2, 1.3, 0.1) Å", "barrier_eV": {"r²SCAN": 1.28, "HSE06": 1.29, "PBEsol": 1.2}, "migration_dipole_eV": {"r²SCAN": [14.9, -1.2, -9.7, -5.2, 6.1, -7.9], "HSE06": [14.5, -1.7, -9.3, -5.1, 6.1, -7.8], "PBEsol": [13.2, -1.3, -8.3, -4.5, 5.6, -7.4]}, "migration_volume_Å3": {"r²SCAN": 0.9, "HSE06": 0.8, "PBEsol": 0.8}, "slopes_of_the_barrier": {"meV_per_%_of_biaxial_strain": {"(0 0 1)": {"r²SCAN": -154, "HSE06": -147, "PBEsol": -136}}, "meV_per_%_of_strain_under_uniaxial_stress": {"[1 0 0]": {"r²SCAN": -158, "HSE06": -156, "PBEsol": -142}, "[1 1 0]": {"r²SCAN": 69, "HSE06": 72, "PBEsol": 69}, "[0 1 0]": {"r²SCAN": -95, "HSE06": -91, "PBEsol": -88}}}, "classical_rates_with_an_assumed_prefactor_of_1e13_per_s": {"at_400_°C": {"log10_of_hops_per_s": {"r²SCAN": 3.4, "HSE06": 3.4, "PBEsol": 4.0}, "factor_at_1_GPa_of_pressure": {"r²SCAN": 0.91, "HSE06": 0.92, "PBEsol": 0.91}, "range_of_the_methods_in_decades": 0.6}, "at_1000_°C": {"log10_of_hops_per_s": {"r²SCAN": 7.9, "HSE06": 7.9, "PBEsol": 8.2}, "factor_at_1_GPa_of_pressure": {"r²SCAN": 0.95, "HSE06": 0.96, "PBEsol": 0.95}, "range_of_the_methods_in_decades": 0.3}}}, "agreement_of_the_methods": "Each of the defect's volumes and slopes has 3 methods. Of the 9 that aren't close to zero, they agree on every sign, and their range is a median 5% of the largest size.", "series_in_r²SCAN": {"hydrostatic_pressure": {"volume_change_%": [-1.5, 0.0, 1.5], "pressure_GPa": [3.51, 0.0, -3.3], "lowest_form": {"mean_distance_from_Al_to_its_2_nearest_C_Å": [1.883, 1.891, 1.9]}, "saddle": {"mean_distance_from_Al_to_its_2_nearest_C_Å": [1.829, 1.835, 1.842]}, "barrier_eV": [1.299, 1.28, 1.262]}, "biaxial_strain_on_(0 0 1)": {"strain_%": [-2.0, -1.0, 0.0, 1.0, 2.0], "stress_GPa": [-13.58, -6.51, 0.0, 5.98, 11.45], "volume_change_per_unit_strain": 1.82, "lowest_form": {"mean_distance_from_Al_to_its_2_nearest_C_Å": [1.876, 1.884, 1.891, 1.899, 1.907]}, "saddle": {"mean_distance_from_Al_to_its_2_nearest_C_Å": [1.81, 1.823, 1.835, 1.848, 1.862]}, "barrier_eV": [1.593, 1.436, 1.28, 1.129, 0.983]}, "uniaxial_stress_along_[1 0 0]_unless_another_is_named": {"strain_%": [-1.0, 0.0, 1.0], "stress_GPa": [-5.12, 0.0, 4.86], "volume_change_per_unit_strain": 0.73, "lowest_form": {"direction": ["[1 1 0]", null, "[1 0 0]"], "mean_distance_from_Al_to_its_2_nearest_C_Å": [1.891, 1.891, 1.896]}, "saddle": {"direction": ["[1 1 0]", null, "[1 0 0]"], "mean_distance_from_Al_to_its_2_nearest_C_Å": [1.833, 1.835, 1.848]}, "barrier_eV": [1.222, 1.28, 1.126]}}, "run_times": ["r²SCAN relaxation and search for lower states of the perfect supercell, in the DFT code (160 atoms): 68 s on 8 vCPUs (AMD EPYC).", "r²SCAN relaxation and search for lower states, in the DFT code (161 atoms): 119 s on 8 vCPUs (Intel Xeon).", "r²SCAN relaxations and searches for lower states under strain of the perfect supercell, in the DFT code, 4 runs (160 atoms): 89 to 167 s each on 8 vCPUs (AMD EPYC).", "r²SCAN relaxations and searches for lower states under strain, in the DFT code (161 atoms): 1,337 s on 8 vCPUs (Intel Xeon).", "r²SCAN saddle search and search for lower states, in the DFT code (161 atoms): 728 s on 8 vCPUs (Intel Xeon).", "r²SCAN saddle searches and searches for lower states under strain, in the DFT code (161 atoms): 506 s on 8 vCPUs (AMD EPYC).", "HSE06 relaxation and search for lower states of the perfect supercell, in the DFT code (160 atoms): 23 s on one H100.", "HSE06 relaxation and search for lower states, in the DFT code (161 atoms): 17 s on one H200.", "HSE06 saddle search and search for lower states, in the DFT code (161 atoms): 29 s on one H200.", "PBEsol relaxation and search for lower states of the perfect supercell, in the DFT code (160 atoms): 33 s on 8 vCPUs (AMD EPYC).", "PBEsol relaxation and search for lower states, in the DFT code (161 atoms): 43 s on 8 vCPUs (AMD EPYC).", "PBEsol saddle search and search for lower states, in the DFT code (161 atoms): 45 s on 8 vCPUs (AMD EPYC)."]}